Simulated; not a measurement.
{"material": "R-3m PtCoO₂(11-20) on P6₃/mmc VP(10-10)", "family": "joints between two conductors", "design": {"substrate": "VP", "film": "PtCoO2", "fit": 1}, "method": "One abrupt interface between two stoichiometric slabs in vacuum, at 0 K, with the film strained to the substrate. Indices are on the axes of each space group's standard setting. Each crystal was relaxed beforehand in r²SCAN+rVV10 in VASP. The learned potential PET-MAD ranked its faces and endings, and with D3 chose the arrangement, and but for magnetic metals and some other magnets set the film's thinning and inner displacements and each slab's far face, which DFT holds as they are. r²SCAN+rVV10 in our DFT code (PAW, 480 eV, dipole correction) relaxed up to 6 Å on each side of the interface, and the same atoms of each slab alone, for up to three pairs of endings. The values are those of the pair with the highest work of separation less the cost of its two cuts, which is the potential's less what the bare slabs gain in DFT.", "check_against_measurements": {"summary": "The works were compared with published values for 30 pairs. The 6 pairs of solid elements, whose values rest on estimated surface energies, were 0.27 J/m² off (root mean square), but the 24 of a metal on a carbide, nitride or boride, mostly measured as liquid drops and then raised by 28% (the median by which the solid metals' calculated surface energies exceed their liquids' measured surface tensions), were 1.3 J/m² too high on average, and their differences hardly beat predicting none (1.15 against 1.26 J/m²). The work functions of 41 faces, nearly all of elements, were 0.31 eV off, and 0.11 eV too low on average. Works between other compounds, and the distance, are unchecked. About a fifth of the library was added after this comparison: most of its magnets, ordered alloys and semimetals, every crystal of over 24 atoms, and those with Pr, Nd or a noble gas.", "properties": {"work of separation": {"bar": "missed, with an error in a change of 1.18 J/m², against a bar of 0.45 and 1.44 for predicting no change", "least_change_taken_as_resolved": "1.45 J/m²"}, "contact potential": {"bar": "missed, with an error in a change of 0.41 eV, against a bar of 0.30 and 0.82 for predicting no change", "least_change_taken_as_resolved": "0.45 eV"}}}, "warnings": ["Nothing tests how far the two crystals would react in time, or whether this interface could be grown. Other faces, endings or oxygen contents can give very different values."], "caution": "Some of these results are doubtful; see the notes after them.", "substrate": {"formula": "VP", "space_group": "P6_3/mmc", "lattice_lengths_A": [3.137, 3.137, 6.195], "face": "(10-10)", "cells_in_the_ending": 1, "outer_planes_before_relaxing": "P, V₂ at 0.9 Å, P at 1.8 Å, P at 2.7 Å", "on_the_relaxed_bare_face": "each element's outermost atom lies at a depth of 0.0 Å for P and 1.0 Å for V", "bare_work_function_eV": 4.9}, "film": {"formula": "PtCoO2", "space_group": "R-3m", "lattice_lengths_A": [2.815, 2.815, 17.819], "face": "(11-20)", "cells_in_the_ending": 1, "outer_planes_before_relaxing": "PtCoO₂, PtCoO₂ at 1.4 Å, PtCoO₂ at 2.8 Å", "on_the_relaxed_bare_face": "each element's outermost atom lies at a depth of 0.0 Å for O, 0.1 Å for Co and 0.2 Å for Pt", "note": "The lattice lengths are the unstrained crystal's, and the bare levels the strained film's.", "bare_work_function_eV": 4.81}, "fit": "2 cells of PtCoO₂(11-20) on 3 of VP(10-10), with [2-201] along [1-21-3], in 58.3 Å² and 132 atoms; the film is strained by +4.3% and −3.5% in the plane and +0.3% along its normal", "values": {"work_of_separation_J_per_m2": 2.48, "shortest_distance_across_A": 1.94, "contact_potential_eV": -0.09}, "standard_errors": {}, "definitions": {"work_of_separation_J_per_m2": "The energy to part the interface into two relaxed slabs, with the film still strained.", "shortest_distance_across_A": "The shortest distance between an atom of the substrate and one of the film.", "contact_potential_eV": "The film's work function less the substrate's, on the bare faces that join."}, "search": ["the learned potential PET-MAD, with D3's dispersion, relaxed 32 placings, and has a work of separation of 2.70 J/m² for this one", "VP ends, before relaxing and in one cell of its face, in P, V₂ at 0.9 Å, P at 1.8 Å, P at 2.7 Å", "PtCoO₂ ends, before relaxing and in one cell of its face, in PtCoO₂, PtCoO₂ at 1.4 Å, PtCoO₂ at 2.8 Å"], "other_endings": [], "bonding": "shortest distance across 1.94 Å (O–V, the film's atom first); contacts within 1.17 times their covalent radii and 0.7 Å of both atoms' shortest: O–V 6.9 per nm² at 1.94–2.08 Å, Pt–P 10.3 per nm² at 2.23–2.61 Å, Co–V 6.9 per nm² at 2.44–2.77 Å, Co–P 1.7 per nm² at 2.69 Å, Pt–V 1.7 per nm² at 2.74 Å", "structure": {"cell_A": [[3.137, 6.195, 0.0], [-6.275, 6.195, 0.0], [0.0, 0.0, 38.4]], "symbols": "P V V P P V V P P V V P P V V P P V V P P V V P P V V P P V V P P V V P P V V P P V V P P V V P P V V P P V V P P V V P Co Pt O O Co Pt O O Co Pt O O Co Pt O O Co Pt O O Co Pt O O Co Pt O O Co Pt O O Co Pt O O Co Pt O O Co Pt O O Co Pt O O Co Pt O O Co Pt O O Co Pt O O Co Pt O O Co Pt O O Co Pt O O", "substrate_atoms": 60, "positions_from_the_learned_potential_A": [[-1.57, 7.74, 6.68], [-3.14, 6.3, 7.75], [-3.14, 9.19, 7.75], [-1.57, 10.84, 8.43], [-3.14, 7.74, 9.51], [-1.57, 6.17, 10.35], [-1.57, 9.31, 10.35], [-3.14, 4.65, 11.25], [-1.57, 7.74, 12.14], [-3.14, 6.2, 13.05], [-3.14, 9.29, 13.05], [-1.57, 10.84, 13.95], [-3.15, 7.74, 14.86], [-1.6, 6.22, 15.73], [-1.59, 9.31, 15.77], [-3.15, 4.64, 16.73], [-1.61, 7.81, 17.61], [-3.12, 6.26, 18.64], [-3.16, 9.18, 18.62], [-4.67, 4.63, 19.53], [-4.71, 7.74, 6.68], [-0.0, 0.1, 7.75], [-0.0, 2.99, 7.75], [1.57, 4.65, 8.43], [0.0, 1.55, 9.51], [-4.71, 6.17, 10.35], [1.57, 3.12, 10.35], [-3.14, 10.84, 11.25], [-4.71, 7.74, 12.14], [-6.27, 6.2, 13.05], [0.0, 3.1, 13.05], [1.57, 4.65, 13.95], [0.03, 1.54, 14.84], [-4.71, 6.17, 15.78], [-4.67, 9.27, 15.77], [-3.15, 10.83, 16.8], [-4.67, 7.67, 17.62], [-0.06, 0.11, 18.52], [0.08, 3.09, 18.13], [0.66, 4.71, 19.64], [1.57, 7.74, 6.68], [-0.0, 6.3, 7.75], [-0.0, 9.19, 7.75], [-1.57, 4.65, 8.43], [0.0, 7.74, 9.51], [1.57, 6.17, 10.35], [-1.57, 3.12, 10.35], [-0.0, 4.65, 11.25], [-1.57, 1.55, 12.14], [0.0, 6.2, 13.05], [-3.14, 3.1, 13.05], [-1.57, 4.65, 13.95], [-0.02, 7.76, 14.85], [1.61, 6.21, 15.72], [-1.58, 3.09, 15.69], [0.02, 4.66, 16.45], [-1.52, 1.55, 17.49], [0.0, 6.26, 18.12], [0.08, 9.18, 18.54], [-1.44, 4.63, 18.72], [-5.4, 7.75, 31.68], [-2.27, 4.65, 31.55], [-2.21, 6.64, 31.72], [-2.32, 2.65, 31.72], [-1.48, 1.55, 30.41], [0.08, 4.65, 30.33], [-4.61, 6.71, 30.35], [0.07, 2.58, 30.35], [-5.41, 7.74, 28.94], [-2.27, 4.65, 28.88], [-2.29, 6.72, 28.94], [-2.25, 2.57, 28.94], [-1.48, 1.55, 27.54], [0.08, 4.64, 27.51], [-4.64, 6.72, 27.54], [0.1, 2.57, 27.53], [-5.41, 7.74, 26.14], [-2.27, 4.64, 26.13], [-2.29, 6.71, 26.14], [-2.25, 2.57, 26.14], [-1.48, 1.54, 24.7], [0.09, 4.64, 24.72], [-4.65, 6.73, 24.72], [0.1, 2.57, 24.71], [-5.42, 7.75, 23.28], [-2.25, 4.63, 23.39], [-2.28, 6.72, 23.33], [-2.23, 2.54, 23.27], [-1.47, 1.54, 21.78], [0.06, 4.64, 21.9], [-4.63, 6.74, 21.91], [0.12, 2.56, 21.82], [-5.25, 7.8, 20.3], [-2.41, 4.6, 20.71], [-2.39, 6.65, 20.51], [-2.42, 2.55, 20.43], [-0.7, 7.75, 31.68], [-3.83, 10.84, 31.55], [2.5, 6.64, 31.72], [-3.89, 8.84, 31.72], [-3.05, 7.74, 30.41], [-4.62, 4.65, 30.33], [0.1, 6.71, 30.35], [-1.5, 8.78, 30.35], [-0.7, 7.74, 28.94], [-3.84, 10.84, 28.88], [2.42, 6.72, 28.94], [-3.82, 8.77, 28.94], [-3.05, 7.74, 27.54], [-4.62, 4.64, 27.51], [0.07, 6.72, 27.54], [-1.47, 8.76, 27.53], [-0.7, 7.74, 26.14], [-3.84, 10.84, 26.13], [2.42, 6.71, 26.14], [-3.82, 8.77, 26.14], [-3.06, 7.74, 24.73], [-4.63, 4.64, 24.76], [0.07, 6.71, 24.72], [-1.46, 8.76, 24.73], [-0.69, 7.73, 23.3], [-3.86, 10.85, 23.38], [2.41, 6.74, 23.27], [-3.83, 8.77, 23.33], [-3.05, 7.74, 21.9], [-4.62, 4.65, 22.08], [0.05, 6.73, 21.84], [-1.48, 8.76, 21.94], [-0.81, 7.68, 20.39], [-3.64, 10.89, 20.64], [-0.52, 0.55, 20.38], [-3.68, 8.84, 20.49]], "relaxed_positions_A": [[-1.57, 7.74, 6.68], [-3.14, 6.3, 7.75], [-3.14, 9.19, 7.75], [-1.57, 10.84, 8.43], [-3.14, 7.74, 9.51], [-1.57, 6.17, 10.35], [-1.57, 9.31, 10.35], [-3.14, 4.65, 11.25], [-1.57, 7.74, 12.14], [-3.14, 6.2, 13.05], [-3.14, 9.29, 13.05], [-1.57, 10.84, 13.95], [-3.15, 7.74, 14.86], [-1.62, 6.2, 15.75], [-1.59, 9.3, 15.8], [-3.17, 4.62, 16.7], [-1.61, 7.79, 17.62], [-3.13, 6.22, 18.63], [-3.13, 9.17, 18.67], [-4.69, 4.64, 19.57], [-4.71, 7.74, 6.68], [-0.0, 0.1, 7.75], [-0.0, 2.99, 7.75], [1.57, 4.65, 8.43], [0.0, 1.55, 9.51], [-4.71, 6.17, 10.35], [1.57, 3.12, 10.35], [-3.14, 10.84, 11.25], [-4.71, 7.74, 12.14], [-6.27, 6.2, 13.05], [0.0, 3.1, 13.05], [1.57, 4.65, 13.95], [0.03, 1.54, 14.85], [-4.7, 6.18, 15.82], [-4.66, 9.27, 15.79], [-3.14, 10.83, 16.82], [-4.67, 7.69, 17.62], [-0.04, 0.14, 18.55], [0.07, 3.07, 18.17], [0.6, 4.73, 19.7], [1.57, 7.74, 6.68], [-0.0, 6.3, 7.75], [-0.0, 9.19, 7.75], [-1.57, 4.65, 8.43], [0.0, 7.74, 9.51], [1.57, 6.17, 10.35], [-1.57, 3.12, 10.35], [-0.0, 4.65, 11.25], [-1.57, 1.55, 12.14], [0.0, 6.2, 13.05], [-3.14, 3.1, 13.05], [-1.57, 4.65, 13.95], [-0.02, 7.75, 14.85], [1.63, 6.2, 15.74], [-1.6, 3.1, 15.7], [0.02, 4.65, 16.48], [-1.53, 1.56, 17.51], [-0.01, 6.27, 18.14], [0.06, 9.19, 18.58], [-1.43, 4.64, 18.7], [-5.38, 7.76, 31.7], [-2.24, 4.66, 31.57], [-2.19, 6.66, 31.73], [-2.3, 2.66, 31.73], [-1.46, 1.56, 30.42], [0.11, 4.66, 30.34], [-4.59, 6.72, 30.37], [0.09, 2.6, 30.37], [-5.38, 7.76, 28.95], [-2.25, 4.66, 28.9], [-2.26, 6.73, 28.96], [-2.23, 2.58, 28.95], [-1.46, 1.56, 27.56], [0.1, 4.66, 27.52], [-4.62, 6.74, 27.55], [0.12, 2.58, 27.55], [-5.38, 7.75, 26.15], [-2.25, 4.66, 26.15], [-2.26, 6.73, 26.15], [-2.23, 2.59, 26.15], [-1.46, 1.56, 24.72], [0.11, 4.65, 24.74], [-4.63, 6.73, 24.73], [0.12, 2.59, 24.73], [-5.39, 7.76, 23.29], [-2.23, 4.64, 23.41], [-2.27, 6.72, 23.34], [-2.22, 2.57, 23.3], [-1.45, 1.57, 21.8], [0.09, 4.66, 21.96], [-4.61, 6.72, 21.94], [0.14, 2.58, 21.85], [-5.25, 7.83, 20.25], [-2.35, 4.63, 20.73], [-2.34, 6.68, 20.5], [-2.38, 2.58, 20.44], [-0.68, 7.76, 31.7], [-3.81, 10.86, 31.57], [2.52, 6.66, 31.73], [-3.87, 8.86, 31.73], [-3.03, 7.76, 30.42], [-4.6, 4.66, 30.34], [0.12, 6.72, 30.37], [-1.47, 8.79, 30.37], [-0.68, 7.76, 28.95], [-3.82, 10.85, 28.9], [2.44, 6.73, 28.96], [-3.8, 8.78, 28.95], [-3.03, 7.75, 27.56], [-4.6, 4.66, 27.52], [0.09, 6.74, 27.55], [-1.45, 8.77, 27.55], [-0.68, 7.75, 26.15], [-3.82, 10.85, 26.15], [2.44, 6.73, 26.15], [-3.8, 8.78, 26.15], [-3.03, 7.76, 24.74], [-4.6, 4.66, 24.75], [0.09, 6.72, 24.73], [-1.44, 8.78, 24.74], [-0.67, 7.75, 23.31], [-3.83, 10.86, 23.4], [2.43, 6.74, 23.29], [-3.8, 8.79, 23.34], [-3.03, 7.75, 21.91], [-4.6, 4.66, 22.07], [0.07, 6.74, 21.88], [-1.47, 8.78, 21.97], [-0.77, 7.74, 20.36], [-3.67, 10.92, 20.67], [-0.51, 0.59, 20.38], [-3.7, 8.85, 20.51]], "largest_force_eV_per_A": 0.048}, "notes_on_the_results": {"warnings": ["The crystals have begun to react or mix, and the values include that. These atoms have lost at least half of their shortest bonds to their own crystal, and are bonded to the other: 1 P of VP (from V to Pt)."]}, "run_times": ["structure search with the learned potential PET-MAD and D3 (132 atoms): 263 s on 16 vCPUs (AMD EPYC).", "r²SCAN+rVV10 relaxation of a slab in our DFT code, 3 runs (60 to 132 atoms): 86 to 521 s each on 16 vCPUs (AMD EPYC, Intel Xeon).", "r²SCAN+rVV10 single point of a slab in our DFT code, 3 runs (60 to 132 atoms): 104 to 329 s each on 16 vCPUs (Intel Xeon)."]}